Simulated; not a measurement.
{"formula": "LaCr2C2", "space_group": "I4/mmm", "property": "altermagnetism and spin splitting", "method": {"name": "r²SCAN", "program": "dft", "known_error": "Its classing of a given order agreed with a second analysis for all 137 antiferromagnets in our tests, so it is as sure as the calculated order and structure."}, "notes": ["In the calculated order, spins are opposed in all of the Cr–Cr pairs at 2.43 Å and in none at 3.43 Å. The real crystal's pattern can be another.", "The remaining notes are on the crystal's structure and ground state.", "r²SCAN puts the magnetic metals Cr, Fe and Co too low in energy beside many of their compounds, so one that has been made can seem unstable, most of all where that element is among its competing phases.", "r²SCAN can give a metal moments that are too large, or that the real one lacks, and can choose the wrong order."], "values": {"is_altermagnet": false, "largest_spin_moment_within_a_sphere_μB": 1.17}, "structure": {"cell": {"a": 3.435, "c": 11.188}, "sites": [["La", "2a", 0, 0, 0], ["Cr", "4d", 0, 0.5, 0.25], ["C", "4e", 0, 0, 0.3475]], "relaxed_in": "r²SCAN", "starting_structure": "a calculated one from the Alexandria database"}, "ground_state": {"method": "r²SCAN", "program": "dft", "energy_above_hull_meV_per_atom": 88, "magnetic_order": "antiferromagnetic"}, "notes_on_the_results": {"notes": ["It isn't an altermagnet, since an inversion takes one spin's atoms to the other's, which makes the two spins' bands the same at every k-point. None of the orders that were searched is one."]}}